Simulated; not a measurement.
{"formula": "BaSi2S5", "space_group": "Fd-3m", "property": "spin–orbit splittings at the band edges", "method": {"name": "r²SCAN with spin–orbit coupling", "program": "dft", "known_error": "In our tests on 11 semiconductors with no atom heavier than tellurium, r²SCAN's split-off energies were typically 5% under the measured ones (in Carrier and Wei, arXiv:cond-mat/0403409), while its gaps are usually too narrow, and its spin splittings have had only one test against measurement (Sakano et al., arXiv:1205.3005)."}, "notes": ["The bands, and so the gap, were made self-consistent with spin–orbit coupling, with no atom moved.", "The crystal has an inversion, which with time reversal keeps every level twofold, so no band's spins are split.", "The remaining notes are on the crystal's structure and ground state.", "The gap in r²SCAN+rVV10 is typically 20 to 30% too narrow, by our tests."], "values": {"r²SCAN_gap_without_the_coupling_eV": 3.07, "r²SCAN_gap_with_the_coupling_eV": 3.07, "valence_top_at": "L", "conduction_bottom_at": "Γ", "valence_spin_splitting_meV": 0, "valence_spin_splitting_coefficient_α_eV_Å": 0, "conduction_spin_splitting_meV": 0, "conduction_spin_splitting_coefficient_α_eV_Å": 0}, "structure": {"origin_choice": 2, "cell": {"a": 14.706}, "sites": [["Ba", "16c", 0, 0, 0], ["Si", "32e", 0.2928, 0.2928, 0.2928], ["S", "32e", 0.2117, 0.2117, 0.2117], ["S", "48f", 0.4548, 0.125, 0.125]], "relaxed_in": "r²SCAN+rVV10", "starting_structure": "a guess, made by putting other elements into another crystal's structure, and relaxing or resizing it with learned potentials"}, "ground_state": {"method": "r²SCAN+rVV10", "program": "dft", "energy_above_hull_meV_per_atom": 0, "magnetic_order": "none"}, "notes_on_the_results": {"notes": ["Without the coupling, neither edge is a threefold level that lies clear of the other bands, so no split-off energy is given."]}, "run_times": {"this_property": ["r²SCAN single point, 2 runs (32 atoms): 17 s (16 k-points) and 24 s (4×4×4 k-mesh) on 4 vCPUs (AMD EPYC).", "r²SCAN single point with band energies (32 atoms, 16 k-points, bands at 8 k-points): 10 s on 16 vCPUs (AMD EPYC).", "r²SCAN single point with band energies (32 atoms, 16 k-points, bands at 5 k-points): 13 s on 4 vCPUs (AMD EPYC).", "r²SCAN+SOC single point with band energies (32 atoms, 16 k-points, with a search for the band edges over many further k-points): 21 s on 16 vCPUs (AMD EPYC).", "Together these used 12 vCPU-minutes."]}}